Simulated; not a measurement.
{"material": "amorphous Si₉₄Al₆ oxynitride with 88% N", "family": "silicate glasses and oxynitrides", "design": {"base": "Si", "second": "Al", "second_percent": 6, "third": null, "third_percent": 0, "fourth": null, "fourth_percent": 0, "nitrogen": 88}, "nominal_atomic_percent": {"Al": 2.53, "N": 50.84, "O": 6.93, "Si": 39.7}, "method": "One cell of this glass, which learned potentials quenched from the melt and DFT then relaxed. One cell's values scatter about the glass's. Springs kept the hot anions from pairing. So fast a quench leaves more disorder than a real glass has, and the composition may really crystallise or unmix. VASP then calculated the cells in r²SCAN+rVV10 at one k-point, without spin. A cell counts as relaxed if no force is over 0.15 eV/Å. A learned potential proposes how the ions follow a strain or a field, and directions in which it slides are pinned. That can leave one cell's modulus a fifth too high. The moduli are Voigt's averages, an upper bound. Neighbours are counted within 1.32 times the cation's usual distance to its three nearest anions, and their means are over the cations. The mean bond length averages each kind of bond's median. The formation energy is from the elements' crystals and molecules, whose runs had their own cutoff and k-meshes, with no correction. The electrons' responses are plain r²SCAN's. The spectrum is of independent electrons on a finer mesh, with the empty bands raised by HSE06's shift. Tauc's line is fitted where α is 30,000 to 200,000 per cm, and no gap is given where it ends well below the cells' lowest transitions. The index is at 633 nm, from ε∞ in a finite field, with that spectrum's dispersion.", "check_against_measurements": {"summary": "Against measurements on dense films and bulk glasses of oxides and oxynitrides, this method's mean error, and its root-mean-square error in a change, were: density 1% low and 5% (45 cases); Young's modulus 18% low and 21% (29 cases); index 1% high and 3% (34 cases); dielectric constant κ 3% low and 37% (76 cases); Tauc gap 13% low and 23% (31 cases, and 1 with no value). Over amorphous materials of all sorts, they were 1% high and 2% for 50 bond lengths, and 1% high and 13% for 53 coordination numbers. No formation energy or thermal conductivity was compared.", "properties": {"density": {"bar": "met", "least_change_taken_as_resolved": "12%"}, "Young's modulus": {"bar": "missed, with an error in a change of 21% (23% among films), against a bar of 11% and 64% for predicting no change", "least_change_taken_as_resolved": "26%"}, "refractive index": {"bar": "missed, with an error in a change of 4.1% among films, against a bar of 3.5% and 19% for predicting no change", "least_change_taken_as_resolved": "7%"}, "dielectric constant κ": {"bar": "missed, with an error in a change of 37% (45% among films), against a bar of 15% and 90% for predicting no change", "least_change_taken_as_resolved": "57%"}, "Tauc gap": {"bar": "missed, with an error in a change of 23%, against a bar of 9% and 39% for predicting no change", "least_change_taken_as_resolved": "26%"}, "mean bond length": {"bar": "missed, with an error in a change of 2.7% among films, against a bar of 2% and 22% for predicting no change", "least_change_taken_as_resolved": "4%"}, "mean coordination number": {"bar": "missed, with an error in a change of 13% (15% among films), against a bar of 10% and 69% for predicting no change", "least_change_taken_as_resolved": "17%"}}}, "atoms_in_the_cell": {"Al": 3, "N": 49, "O": 7, "Si": 38}, "density_g_per_cm3": 2.933, "youngs_modulus_gpa": 225.19, "mean_coordination": 4.0, "mean_bond_length_angstrom": 1.738, "formation_energy_ev_per_atom": -1.31, "bulk_modulus_gpa": 152.016, "shear_modulus_gpa": 89.853, "failures": [], "structure_from_the_learned_potential": {"cubic_cell_side_angstrom": 10.34, "positions_angstrom": {"Al": [[5.195, 9.523, 7.421], [4.729, 6.963, 4.135], [2.91, 9.144, 3.048]], "N": [[1.683, 4.037, 2.244], [0.788, 0.085, 5.416], [4.275, 5.818, 6.011], [7.343, 8.769, 2.708], [1.333, 1.799, 3.393], [4.179, 2.696, 2.815], [6.883, 5.526, 7.268], [6.223, 1.155, 3.898], [10.27, 7.817, 5.984], [8.04, 4.158, 9.805], [1.195, 5.471, 4.776], [1.265, 1.283, 0.792], [2.54, 8.284, 4.687], [0.231, 2.976, 9.157], [9.742, 9.385, 0.144], [5.811, 5.4, 0.21], [3.041, 1.928, 9.034], [7.035, 3.442, 2.199], [6.592, 6.525, 4.492], [10.015, 10.202, 2.709], [4.027, 5.391, 3.32], [1.939, 4.256, 7.299], [5.801, 3.828, 4.843], [3.284, 6.967, 0.166], [6.368, 0.276, 8.39], [3.54, 4.107, 0.505], [5.939, 9.792, 5.702], [1.922, 6.839, 7.03], [9.747, 5.428, 7.892], [5.112, 7.752, 8.154], [3.368, 10.046, 6.959], [9.145, 10.017, 7.56], [3.392, 0.384, 4.278], [9.097, 2.267, 4.009], [5.712, 2.562, 10.145], [4.178, 5.263, 8.458], [2.943, 3.298, 5.046], [1.242, 0.28, 8.663], [9.601, 2.796, 1.386], [4.79, 8.904, 3.07], [8.116, 6.882, 9.679], [8.211, 1.478, 9.522], [8.652, 9.993, 4.854], [0.073, 3.13, 6.263], [3.924, 9.728, 9.607], [0.121, 7.971, 8.667], [5.78, 8.064, 0.535], [1.885, 8.969, 1.546], [7.817, 1.759, 6.402]], "O": [[0.355, 6.774, 0.569], [1.643, 6.581, 2.552], [9.201, 7.559, 3.565], [6.26, 0.289, 1.031], [7.538, 6.302, 1.882], [9.569, 4.834, 2.988], [8.311, 4.396, 5.34]], "Si": [[1.826, 7.32, 1.097], [0.342, 3.964, 7.781], [7.631, 7.116, 3.274], [0.248, 6.914, 7.436], [6.02, 9.188, 1.768], [6.874, 5.1, 5.493], [2.953, 2.023, 3.892], [4.223, 4.49, 4.822], [9.617, 7.66, 10.082], [8.742, 3.401, 2.704], [9.798, 9.475, 6.05], [8.845, 9.175, 3.336], [6.831, 6.742, 0.486], [8.147, 5.477, 8.6], [1.38, 1.743, 9.497], [4.094, 2.819, 9.913], [5.096, 10.214, 4.287], [0.817, 5.27, 3.088], [10.241, 9.628, 8.816], [0.896, 2.536, 1.897], [1.456, 7.125, 5.375], [6.545, 1.01, 9.921], [6.641, 3.909, 0.484], [8.876, 2.882, 5.585], [7.924, 0.848, 7.905], [2.454, 9.879, 5.564], [4.13, 5.526, 10.135], [5.328, 6.204, 7.534], [0.572, 10.037, 1.251], [4.445, 8.194, 9.736], [0.006, 0.923, 4.038], [7.204, 0.567, 5.247], [3.408, 4.187, 2.24], [2.96, 0.15, 8.529], [5.879, 2.779, 3.394], [1.479, 3.971, 5.663], [9.113, 2.829, 10.067], [2.97, 5.565, 7.295]]}}, "structure_relaxed_by_dft": {"cubic_cell_side_angstrom": 10.329, "positions_angstrom": {"Al": [[5.218, 9.504, 7.384], [4.722, 6.957, 4.131], [2.907, 9.131, 3.054]], "N": [[1.679, 4.038, 2.242], [0.801, 0.078, 5.412], [4.274, 5.819, 6.001], [7.337, 8.759, 2.702], [1.33, 1.799, 3.387], [4.175, 2.691, 2.805], [6.872, 5.525, 7.267], [6.212, 1.157, 3.892], [10.26, 7.814, 5.966], [8.027, 4.149, 9.791], [1.202, 5.457, 4.767], [1.261, 1.286, 0.78], [2.558, 8.267, 4.696], [0.232, 2.979, 9.148], [9.741, 9.368, 0.146], [5.801, 5.39, 0.211], [3.033, 1.926, 9.004], [7.026, 3.438, 2.194], [6.587, 6.528, 4.496], [10.001, 10.203, 2.696], [4.022, 5.386, 3.317], [1.94, 4.255, 7.29], [5.801, 3.825, 4.829], [3.276, 6.959, 0.162], [6.359, 0.262, 8.385], [3.532, 4.097, 0.501], [5.951, 9.772, 5.682], [1.915, 6.83, 7.023], [9.734, 5.418, 7.889], [5.098, 7.761, 8.147], [3.39, 10.023, 6.962], [9.13, 10.003, 7.546], [3.392, 0.38, 4.279], [9.083, 2.273, 4.003], [5.702, 2.55, 10.138], [4.175, 5.262, 8.449], [2.945, 3.288, 5.047], [1.236, 0.271, 8.639], [9.591, 2.801, 1.384], [4.783, 8.887, 3.065], [8.102, 6.871, 9.67], [8.201, 1.474, 9.512], [8.659, 10.008, 4.833], [0.071, 3.116, 6.259], [3.895, 9.736, 9.652], [0.103, 7.956, 8.649], [5.769, 8.053, 0.536], [1.881, 8.962, 1.56], [7.803, 1.758, 6.399]], "O": [[0.355, 6.758, 0.566], [1.639, 6.583, 2.554], [9.205, 7.559, 3.556], [6.254, 0.29, 1.039], [7.531, 6.296, 1.885], [9.552, 4.846, 2.98], [8.304, 4.396, 5.344]], "Si": [[1.826, 7.317, 1.097], [0.345, 3.961, 7.771], [7.63, 7.108, 3.277], [0.237, 6.904, 7.419], [6.01, 9.174, 1.767], [6.866, 5.1, 5.492], [2.95, 2.022, 3.886], [4.222, 4.479, 4.818], [9.604, 7.644, 10.072], [8.73, 3.407, 2.7], [9.791, 9.469, 6.037], [8.837, 9.175, 3.319], [6.819, 6.733, 0.488], [8.134, 5.468, 8.595], [1.375, 1.74, 9.472], [4.083, 2.799, 9.908], [5.096, 10.198, 4.275], [0.816, 5.269, 3.085], [10.221, 9.614, 8.805], [0.894, 2.537, 1.89], [1.454, 7.114, 5.365], [6.532, 1.0, 9.912], [6.628, 3.899, 0.487], [8.863, 2.879, 5.578], [7.912, 0.841, 7.9], [2.461, 9.861, 5.573], [4.123, 5.515, 10.124], [5.32, 6.21, 7.534], [0.579, 10.036, 1.249], [4.43, 8.199, 9.733], [10.328, 0.919, 4.04], [7.201, 0.578, 5.232], [3.403, 4.188, 2.237], [2.961, 0.146, 8.527], [5.872, 2.775, 3.383], [1.478, 3.956, 5.655], [9.105, 2.826, 10.062], [2.973, 5.565, 7.287]]}}, "run_times": ["melt and quench on the learned potential PET-MAD-S 1.6 (with VASP's single points, to correct its pressure), 6 runs (97 to 104 atoms): 4,388 to 7,732 s each on 4 vCPUs (AMD EPYC, Intel Xeon).", "r²SCAN+rVV10 relaxation in VASP, 6 runs (97 to 104 atoms): 171 to 304 s each on 16 vCPUs (AMD EPYC, Intel Xeon).", "r²SCAN response to a field in VASP, 4 runs (97 to 104 atoms): 530 to 992 s each on 16 vCPUs (AMD EPYC, Intel Xeon).", "r²SCAN+rVV10 force constants in VASP, 4 runs (97 to 104 atoms): 451 to 719 s each on 16 vCPUs (AMD EPYC, Intel Xeon).", "r²SCAN+rVV10 elastic constants in VASP, 6 runs (97 to 104 atoms): 397 to 740 s each on 16 vCPUs (AMD EPYC, Intel Xeon).", "HSE06 levels in VASP, 4 runs (97 to 104 atoms): 68 to 169 s each on 16 vCPUs (AMD EPYC, Intel Xeon).", "r²SCAN optical spectrum in VASP, 4 runs (97 to 104 atoms): 245 to 1,041 s each on 16 vCPUs (AMD EPYC)."]}